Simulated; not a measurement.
{"formula": "C10H18Cl3N2O5Tb", "space_group": "P-1", "property": "refractive index and optical absorption", "method": {"name": "r²SCAN+rVV10 by independent particles, moved to HSE06's gap, without excitons, local fields, phonons or spin–orbit coupling", "program": "our DFT code", "known_error": "In our tests on three crystals of molecules or rare-gas atoms the refractive index was 6 to 9% too high, partly because their relaxed cells are denser than the measured ones."}, "notes": ["Local fields, which are strong in a molecule or a molecular ion, would lower the index most along its bonds, and can halve the birefringence, though they hardly changed a carbonate's. The 4f electrons of Tb are held in the core, so every transition from or to them is missing, and the real crystal can absorb light below these onsets.", "The onsets rest on HSE06's gap, which is too narrow in such crystals, and leave out excitons, which lower a real edge and so take back much of that error, or reverse it. In our two tests, that gap lay 0.3 and 0.4 eV above the measured edge of absorption.", "Coordinates of k are in the reciprocal axes of the conventional cell.", "The remaining notes are on the crystal's structure and ground state.", "Tb is calculated as trivalent, with its 4f electrons held in the core, so their moment and levels are left out. Its PAW file is pslibrary's, regenerated with an added f projector that was set by agreement with VASP.", "Tb's filled 4f level can really lie above the anions' bands, and narrow the gap greatly.", "The gap in r²SCAN+rVV10 is usually too narrow, unless a real 4f level lies inside it."], "structure": {"cell": {"a": 6.84, "b": 10.881, "c": 11.292, "alpha": 89.06, "beta": 86.55, "gamma": 74.96}, "sites": [["N", "2i", 0.1091, 0.0859, 0.1982], ["N", "2i", 0.1573, 0.3208, 0.154], ["H", "2i", 0.0295, 0.4629, 0.6144], ["H", "2i", 0.0271, 0.9552, 0.3122], ["H", "2i", 0.1362, 0.7746, 0.1759], ["H", "2i", 0.1408, 0.5024, 0.2101], ["H", "2i", 0.1917, 0.922, 0.5215], ["H", "2i", 0.2501, 0.4608, 0.6413], ["H", "2i", 0.2556, 0.1009, 0.5209], ["H", "2i", 0.268, 0.5735, 0.0165], ["H", "2i", 0.2991, 0.8994, 0.6392], ["H", "2i", 0.2886, 0.8109, 0.9718], ["H", "2i", 0.3108, 0.2025, 0.8799], ["H", "2i", 0.3215, 0.025, 0.9209], ["H", "2i", 0.3332, 0.0369, 0.3978], ["H", "2i", 0.3498, 0.4212, 0.848], ["H", "2i", 0.3504, 0.3249, 0.4668], ["H", "2i", 0.4039, 0.3261, 0.3302], ["H", "2i", 0.4055, 0.6729, 0.4008], ["H", "2i", 0.4435, 0.2473, 0.6409], ["Tb", "2i", -0.0036, 0.2636, 0.3464], ["C", "2i", 0.0928, 0.9686, 0.225], ["C", "2i", 0.155, 0.8666, 0.1476], ["C", "2i", 0.1809, 0.438, 0.1353], ["C", "2i", 0.1904, 0.1061, 0.0901], ["C", "2i", 0.2075, 0.2363, 0.064], ["C", "2i", 0.2393, 0.8869, 0.0366], ["C", "2i", 0.2515, 0.4776, 0.0276], ["C", "2i", 0.2573, 0.0079, 0.0076], ["C", "2i", 0.2752, 0.2702, 0.9522], ["C", "2i", 0.2976, 0.3923, 0.934], ["O", "2i", 0.1116, 0.5164, 0.6438], ["O", "2i", 0.2078, 0.0799, 0.4454], ["O", "2i", 0.2246, 0.8608, 0.5859], ["O", "2i", 0.2925, 0.3248, 0.3889], ["O", "2i", 0.4503, 0.3293, 0.6059], ["Cl", "2i", 0.0807, 0.6959, 0.4121], ["Cl", "2i", 0.3356, 0.6747, 0.7832], ["Cl", "2i", 0.4112, 0.0622, 0.6906]], "relaxed_in": "r²SCAN+rVV10", "starting_structure": "a measured one from the Crystallography Open Database"}, "values": {"refractive_index_at_long_wavelengths": 1.74, "electronic_permittivity": 3.04, "refractive_index_at_589_nm": 1.79, "refractive_index_at_589_nm_by_polarisation": {"at 26° from a": 1.6, "at 25° from c": 1.81, "at 13° from b": 1.95}, "birefringence_at_long_wavelengths": 0.29, "birefringence_at_589_nm": 0.355, "abbe_number": 19, "onset_of_direct_absorption_at_1_per_μm_eV": 3.92, "onset_above_band_gap_eV": 0.02, "onset_of_direct_absorption_at_10_per_μm_eV": 4.0, "direct_absorption_at_589_nm_per_μm": 0, "efficiency_of_an_ideal_solar_cell_0.5_μm_thick_by_direct_absorption_percent": 0.1}, "ground_state": {"method": "r²SCAN+rVV10", "program": "our DFT code", "energy_above_hull_meV_per_atom": 136, "magnetic_order_without_4f_moments": "none"}, "notes_on_the_results": {"notes": ["Every transition is moved up by 0.71 eV, which makes the least direct gap 3.92 eV, as in HSE06. The band gap in HSE06 is 3.90 eV, and without phonons nothing is absorbed between the two.", "The transition across r²SCAN+rVV10's least direct gap, at a point near k = (0.12, 0.13, −0.39), is weak: its Kane energy 2|p|²/m is 0.29 eV, as a mean over polarisations. The first transition at that point whose mean Kane energy is 1 eV or more lies 0.20 eV higher. But absorption is strong just above that gap, so the transition across the least direct gap doesn't describe the edge.", "Some polarisation reaches 1 per μm at 3.92 eV, and at 4.64 eV all of them do, a spread of 0.72 eV. The first polarisation lies at 15° from b and the last at 35° from c, 88° apart.", "Up to 11 eV, the mean ε₂, smoothed by 0.1 eV, has peaks of 3.6 at 4.1 eV and 1.9 at 6.1 eV."]}, "run_times": {"this_property": ["Our DFT code, HSE06 single point with band energies (78 atoms, 8 k-points, bands at 6 k-points): 5.7 min on 32 vCPUs (Intel Xeon).", "Our DFT code, r²SCAN+rVV10 single point with independent-particle optics (78 atoms, 24 k-points, 12-point k-mesh for the optics, 333 bands, k·p interpolation between the k-points): 91 s on 16 vCPUs (Intel Xeon).", "Our DFT code, r²SCAN+rVV10 single point with independent-particle optics (78 atoms, 24 k-points, 1 k-point for the optics, 120 empty bands): 2.0 min on 16 vCPUs (Intel Xeon).", "Together these used 4.0 vCPU-hours."]}}